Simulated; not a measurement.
{"formula": "Mn3P", "space_group": "I-4", "property": "plasma frequency and Fermi velocity", "method": {"name": "r²SCAN", "program": "The DFT code and BoltzTraP2 26.3.1", "known_error": "In our tests on 28 metals, its plasma frequencies missed the measured ones by 13% in the median and were mostly too high, most of all in the magnets Fe and FeSn, at 1.7 and 2.6 times the measured."}, "notes": ["BoltzTraP2 interpolated the bands from 510 irreducible k-points. The sums over the Fermi surface are at 300 K, without spin–orbit coupling. The plasma frequency is Drude's, unscreened. All electrons are taken to have one mean free path λ, which isn't calculated. Correlations that make electrons heavier are left out.", "These are the figures of the magnetic order that is given, and can change much with that order.", "The remaining notes are on the crystal's structure and ground state.", "A real form can lie above another if it is made at high pressure or temperature. DFT can also misrank two forms, as r²SCAN puts rutile above anatase, and hcp Co above bcc.", "A non-collinear magnetic order, of which none was calculated, may be lower.", "r²SCAN can give a metal moments that are too large, or that the real one lacks, and can choose the wrong order.", "r²SCAN's large moments on Mn made several metals' volumes over 5% too large in our tests."], "caution": "The crystal's structure or ground state is in some doubt; see the notes after the results.", "structure": {"cell": {"a": 9.478, "c": 4.671}, "sites": [["Mn", "8g", 0.0327, 0.1439, 0.2382], ["Mn", "8g", 0.0794, 0.6054, 0.0075], ["Mn", "8g", 0.178, 0.7188, 0.4931], ["P", "8g", 0.0414, 0.2038, 0.7359]], "relaxed_in": "r²SCAN", "starting_structure": "a measured one from the Crystallography Open Database"}, "values": {"plasma_frequency_eV": 1.21, "rms_fermi_velocity_1e5_m_per_s": 1.13, "resistivity_times_mean_free_path_1e-16_ohm_m2": 41.7, "lowest_plasma_frequency_eV": 1.09, "highest_plasma_frequency_eV": 1.27, "resistivity_times_mean_free_path_along_best_axis_1e-16_ohm_m2": 38.0, "resistivity_times_mean_free_path_along_worst_axis_1e-16_ohm_m2": 51.6}, "ground_state": {"method": "r²SCAN", "program": "dft", "energy_above_hull_meV_per_atom": 24, "magnetic_order": "antiferromagnetic"}, "notes_on_the_results": {"notes": ["The plasma frequency is 1.27 eV in the ab plane and 1.09 along c, with a root mean square of 1.21.", "The resistivity times λ is 38.0 × 10⁻¹⁶ Ω m² in the ab plane and 51.6 along c, with a harmonic mean of 41.7.", "The remaining notes are on the crystal's structure and ground state.", "Its volume ends 8% larger than in the measured structure from which it began, which is beyond the usual error.", "Another structure of this formula, one built by analogy with a form of V₃P, in space group P4_2/n, lies 21 meV per atom below the crystal."]}, "run_times": {"this_property": ["r²SCAN single point with band energies, 11 runs (32 atoms, 324 k-points, spin-polarised): from 92 s (bands at 33 k-points) to 4.6 min (bands at 255 k-points) on 16 vCPUs (AMD EPYC), summing to 37 min.", "BoltzTraP2, band interpolation and Boltzmann transport, 4 runs (32 atoms, 26 bands): from 3 s (33 irreducible k-points) to 7 s (510 irreducible k-points) on 4 vCPUs (AMD EPYC), summing to 17 s.", "Together these used 10 vCPU-hours."]}}